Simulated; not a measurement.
{"formula": "TlBaSBr", "space_group": "R3m", "property": "spin–orbit splittings at the band edges", "method": {"name": "r²SCAN with spin–orbit coupling", "program": "dft", "known_error": "In our tests on 11 semiconductors with no atom heavier than tellurium, r²SCAN's split-off energies were typically 5% under the measured ones (in Carrier and Wei, arXiv:cond-mat/0403409), while its gaps are usually too narrow, and its spin splittings have had only one test against measurement (Sakano et al., arXiv:1205.3005)."}, "notes": ["The bands, and so the gap, were made self-consistent with spin–orbit coupling, with no atom moved.", "Coordinates of k are in the reciprocal axes of the conventional cell.", "The remaining notes are on the crystal's structure and ground state.", "Without spin–orbit coupling, the gap in r²SCAN+rVV10 of a halide of Tl or Pb is typically about 10% too narrow.", "With spin–orbit coupling a gap in r²SCAN+rVV10 is usually too narrow, so it needn't be nearer the real one than the gap without."], "values": {"r²SCAN_gap_without_the_coupling_eV": 3.08, "r²SCAN_gap_with_the_coupling_eV": 2.92, "valence_top_at": "zone-boundary point k = (0, 0, 1.5)", "conduction_bottom_at": "zone-boundary point k = (0, 0, 1.5)", "valence_spin_splitting_meV": 0, "valence_spin_splitting_coefficient_α_eV_Å": 0.11, "conduction_spin_splitting_meV": 0, "conduction_spin_splitting_coefficient_α_eV_Å": 0.1}, "structure": {"cell": {"a": 4.519, "c": 23.769}, "sites": [["Tl", "3a", 0, 0, 0], ["Ba", "3a", 0, 0, 0.1921], ["S", "3a", 0, 0, 0.5944], ["Br", "3a", 0, 0, 0.776]], "relaxed_in": "r²SCAN+rVV10", "starting_structure": "a calculated one from the Alexandria database"}, "ground_state": {"method": "r²SCAN+rVV10", "program": "dft", "energy_above_hull_meV_per_atom": 63, "magnetic_order": "none"}, "notes_on_the_results": {"notes": ["Without the coupling, neither edge is a threefold level that lies clear of the other bands, so no split-off energy is given.", "Spins at the valence edge: the band's two branches lie within 1 meV of each other. Near the zone-boundary point k = (0, 0, 1.5) they part by 2αk, with a linear coefficient α of 0.11 eV Å across [0 0 1] and next to nothing along it. The spins circle round the point at right angles to k, in Rashba's pattern. Their component along any one axis makes up at most 50% of their squared length, with each direction of k weighted by its splitting squared. Rashba's pattern makes up 100% of the spins' squared length, with the same weights.", "Spins at the conduction edge: the band's two branches lie within 1 meV of each other. Near the zone-boundary point k = (0, 0, 1.5) they part by 2αk, with a linear coefficient α of 0.10 eV Å across [0 0 1] and next to nothing along it. The spins circle round the point at right angles to k, in Rashba's pattern. Their component along any one axis makes up at most 50% of their squared length, with each direction of k weighted by its splitting squared. Rashba's pattern makes up 100% of the spins' squared length, with the same weights."]}, "run_times": {"this_property": ["r²SCAN single point, 2 runs (4 atoms): 6 s (64 k-points) and 11 s (256 k-points) on 4 vCPUs (Intel Xeon).", "r²SCAN single point with band energies, 2 runs (4 atoms, 64 k-points): 5 s (bands at 3 k-points) and 14 s (bands at 50 k-points) on 4 vCPUs (Intel Xeon).", "r²SCAN+SOC single point with band energies (4 atoms, 64 k-points, with a search for the band edges over many further k-points): 13 s on 16 vCPUs (Intel Xeon).", "Together these used 5.9 vCPU-minutes."]}}